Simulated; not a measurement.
{"formula": "C10H6N2O2", "space_group": "P-1", "property": "electric field gradients and quadrupole couplings", "method": {"name": "r²SCAN+rVV10", "program": "dft", "known_error": "In our tests on 74 crystals, 83 quadrupole couplings of various elements lay typically 10% from the measured ones, and within 25% four times in five, though small ones can be far off."}, "notes": ["The gradients are for atoms at rest. Vzz is the tensor's principal value of largest size. A coupling is the size of eQVzz/h, for the isotope's tabulated quadrupole moment Q (Stone, IAEA, INDC(NDS)-0833, 2021). A site's number counts its element's sites in the structure's order.", "Our tests had no ²H, and no ¹⁴N in a molecule. Where water or a CH₃, NH₃ or NH₄ group turns, a measured coupling is an average, and can be far smaller.", "The remaining notes are on the crystal's structure and ground state.", "In a crystal of molecules, the gap in r²SCAN+rVV10 was typically 35 to 45% narrower than by G₀W₀ in our tests."], "caution": "Some of these results are doubtful; see the notes after them.", "values": {"sites": {"C1": {"Vzz_1e21_V_per_m2": 3.8, "asymmetry": 0.29}, "C2": {"Vzz_1e21_V_per_m2": -3.29, "asymmetry": 0.88}, "C3": {"Vzz_1e21_V_per_m2": -1.61, "asymmetry": 0.18}, "C4": {"Vzz_1e21_V_per_m2": 0.8, "asymmetry": 0.88}, "C5": {"Vzz_1e21_V_per_m2": -3.59, "asymmetry": 0.04}, "C6": {"Vzz_1e21_V_per_m2": 3.05, "asymmetry": 0.37}, "C7": {"Vzz_1e21_V_per_m2": -3.18, "asymmetry": 0.01}, "C8": {"Vzz_1e21_V_per_m2": 4.67, "asymmetry": 0.24}, "C9": {"Vzz_1e21_V_per_m2": 2.97, "asymmetry": 0.38}, "C10": {"Vzz_1e21_V_per_m2": 2.82, "asymmetry": 0.47}, "H1": {"Vzz_1e21_V_per_m2": 2.73, "asymmetry": 0.06, "isotope": "2H", "quadrupole_coupling_size_MHz": 0.189, "highest_NQR_line_MHz": 0.144}, "H2": {"Vzz_1e21_V_per_m2": 2.73, "asymmetry": 0.03, "isotope": "2H", "quadrupole_coupling_size_MHz": 0.188, "highest_NQR_line_MHz": 0.143}, "H3": {"Vzz_1e21_V_per_m2": 2.8, "asymmetry": 0.03, "isotope": "2H", "quadrupole_coupling_size_MHz": 0.194, "highest_NQR_line_MHz": 0.147}, "H4": {"Vzz_1e21_V_per_m2": 2.84, "asymmetry": 0.02, "isotope": "2H", "quadrupole_coupling_size_MHz": 0.196, "highest_NQR_line_MHz": 0.149}, "H5": {"Vzz_1e21_V_per_m2": 2.8, "asymmetry": 0.02, "isotope": "2H", "quadrupole_coupling_size_MHz": 0.193, "highest_NQR_line_MHz": 0.146}, "H6": {"Vzz_1e21_V_per_m2": 2.8, "asymmetry": 0.05, "isotope": "2H", "quadrupole_coupling_size_MHz": 0.194, "highest_NQR_line_MHz": 0.148}, "O1": {"Vzz_1e21_V_per_m2": 14.3, "asymmetry": 0.18, "isotope": "17O", "quadrupole_coupling_size_MHz": 8.82, "highest_NQR_line_MHz": 2.63}, "O2": {"Vzz_1e21_V_per_m2": -18.2, "asymmetry": 0.25, "isotope": "17O", "quadrupole_coupling_size_MHz": 11.3, "highest_NQR_line_MHz": 3.35}, "N1": {"Vzz_1e21_V_per_m2": -8.28, "asymmetry": 0.3, "Vzz_axis": "towards a neighbouring C", "isotope": "14N", "quadrupole_coupling_size_MHz": 4.09, "highest_NQR_line_MHz": 3.38}, "N2": {"Vzz_1e21_V_per_m2": -8.11, "asymmetry": 0.02, "Vzz_axis": "towards a neighbouring C", "isotope": "14N", "quadrupole_coupling_size_MHz": 4.01, "highest_NQR_line_MHz": 3.02}}}, "structure": {"cell": {"a": 7.291, "b": 8.182, "c": 8.199, "alpha": 68.25, "beta": 67.4, "gamma": 73.56}, "sites": [["C", "2i", 0.0049, 0.01, 0.2496], ["C", "2i", 0.1226, 0.1147, 0.623], ["C", "2i", 0.1691, 0.9854, 0.1025], ["C", "2i", 0.2098, 0.3138, -0.0085], ["C", "2i", 0.2404, 0.8199, 0.0623], ["C", "2i", 0.2399, 0.3644, 0.5124], ["C", "2i", 0.2453, 0.531, 0.5212], ["C", "2i", 0.2813, 0.1317, 0.9663], ["C", "2i", 0.2821, 0.1049, 0.4646], ["C", "2i", 0.357, 0.2667, 0.3925], ["H", "2i", 0.0397, 0.8612, 0.7251], ["H", "2i", 0.0612, 0.3647, -0.0274], ["H", "2i", 0.1946, 0.3127, 0.1296], ["H", "2i", 0.3155, 0.4017, 0.8902], ["H", "2i", 0.3379, -0.0066, 0.4085], ["H", "2i", 0.4802, 0.3076, 0.2688], ["O", "2i", 0.0959, 0.2745, 0.6523], ["O", "2i", 0.4221, 0.1022, 0.8335], ["N", "2i", 0.2458, 0.6672, 0.5341], ["N", "2i", 0.3003, 0.6875, 0.0241]], "relaxed_in": "r²SCAN+rVV10", "starting_structure": "a measured one from the Crystallography Open Database"}, "ground_state": {"method": "r²SCAN+rVV10", "program": "dft", "energy_above_hull_meV_per_atom": 382, "magnetic_order": "none"}, "notes_on_the_results": {"notes": ["By Löwdin's projections, N1's p orbital along the axis of Vzz holds 1.49 electrons, and the two across it 1.09 each on average; N2's p orbital along the axis of Vzz holds 1.49 electrons, and the two across it 1.11 each on average. These counts move charge from anions to cations, so they compare only between sites with like neighbours, and to about 0.03 electron. In our tests such counts followed large changes of a gradient, but not always those of about 10%.", "Where the asymmetry is near 1, Vzz's sign and axis say little.", "The remaining notes are on the crystal's structure and ground state.", "Its volume ends 7% smaller than in the measured structure from which it began. The calculation leaves out thermal and zero-point expansion."]}, "run_times": {"this_property": ["r²SCAN+rVV10 single point with electric field gradients (40 atoms, 100 k-points): 11 s on 16 vCPUs (AMD EPYC).", "r²SCAN+rVV10 single point (40 atoms, 100 k-points): 46 s on 16 vCPUs (Intel Xeon).", "Together these used 15 vCPU-minutes."]}}